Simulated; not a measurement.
{"formula": "C6H11N2O4P", "space_group": "C222_1", "property": "Bader charges", "method": {"name": "r²SCAN+rVV10, with Bader's analysis of the density", "program": "our DFT code", "known_error": "In our tests on over 100 crystals, our DFT code's and VASP's mean charges of an element differed by 0.01 e in the median, and by about 0.3 e at most, in perchlorates, where our DFT code's match a calculation with all the electrons."}, "notes": ["Sites are numbered by element in the order of the structure's list, and are given only where an element's atoms differ by 0.05 e or more.", "A Bader charge is not an oxidation state: in a salt it's usually smaller, and in an alloy it also counts how the atoms share the space.", "Our own script averages the atoms' charges, and gives any maximum of the density on a bond between two like atoms of a non-metal or metalloid to those atoms.", "The remaining notes are on the crystal's structure and ground state.", "In a crystal of molecules, the gap in r²SCAN+rVV10 was typically 35 to 45% narrower than by G₀W₀ in our tests."], "values": {"mean_charges_e": {"C": 0.68, "H": 0.07, "P": 3.51, "O": -1.29, "N": -1.62}, "charges_of_unlike_sites_e": {"C1": -0.02, "C2": 0.4, "C3": 1.67, "H1": -0.56, "H2": 0.04, "H3": 0.07, "H4": 0.03, "H5": 0.03, "H6": 0.5, "O1": -1.26, "O2": -1.33}, "mean_basin_volumes_Å3": {"C": 7.3, "H": 6.2, "P": 3.8, "O": 16.5, "N": 14.7}}, "structure": {"cell": {"a": 6.039, "b": 7.397, "c": 19.107}, "sites": [["C", "8c", 0.0009, 0.1928, 0.0543], ["C", "8c", 0.0559, 0.1082, 0.1249], ["C", "8c", 0.2206, 0.3319, 0.6516], ["H", "4b", 0, 0.4452, 0.25], ["H", "8c", 0.0035, 0.3401, 0.4417], ["H", "8c", 0.0634, 0.0396, 0.8806], ["H", "8c", 0.1232, 0.1532, 0.0153], ["H", "8c", 0.1611, 0.1451, 0.4628], ["H", "8c", 0.2623, 0.1479, 0.3295], ["P", "4b", 0, 0.2566, 0.25], ["O", "8c", 0.0458, 0.3571, 0.6214], ["O", "8c", 0.2345, 0.2478, 0.7125], ["N", "8c", 0.0971, 0.16, 0.3205]], "relaxed_in": "r²SCAN+rVV10", "starting_structure": "a measured one from the Crystallography Open Database"}, "ground_state": {"method": "r²SCAN+rVV10", "program": "our DFT code", "energy_above_hull_meV_per_atom": 243, "magnetic_order": "none"}, "notes_on_the_results": {"notes": ["The remaining notes are on the crystal's structure and ground state.", "Its volume ends 8% smaller than in the measured structure from which it began. The calculation leaves out thermal and zero-point expansion.", "Another structure of this formula, in space group Pnma, made of separate C₆H₉N₂ and H₂PO₄ groups, lies 125 meV per atom below the crystal."]}, "run_times": {"this_property": ["Our DFT code, r²SCAN+rVV10 single point with Bader charges (48 atoms, 98 k-points): 53 s on 16 vCPUs (Intel Xeon)."]}}